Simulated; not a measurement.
{"formula": "Ba4MnTa3O12", "space_group": "Im-3m", "property": "magnetic ground state among collinear orders", "method": {"name": "r²SCAN+U (U = 1.7 eV on Mn)", "program": "dft", "known_error": "On oxides and halides with a U in our tests, it told rightly whether a magnet has a net moment or is an antiferromagnet in 158 of 184, missed measured ordered moments by 0.3 μB on average, and gave an order to 10 of 11 that really have none. Its competing phases and elements may have used any of our builds. Put on one zero, their energies agreed within 0.13 meV per atom in nine of ten, but about one magnetic run in fifty ended in another state."}, "notes": ["The moments are spins alone, and a site's is that within a sphere whose radius is about 0.4 of its atom's shortest bond.", "The values with spin–orbit coupling rest on a further run, with no atom moved and the spins started along c. All the others leave it out."], "caution": "Some of these results are doubtful; see the notes after them.", "values": {"magnetic_order": "ferromagnetic", "kind_of_order_is_decided_in_this_method": true, "net_moment_μB_per_formula_unit": 4.0, "magnetisation_T": 0.17, "site_moments_μB": {"Mn": 4.2, "Ta": -0.1}, "spin_polarisation_at_fermi_level_percent": -94, "whole_band_gap_of_the_insulating_spin_eV": 1.69, "with_spin_orbit": {"sizes_of_spin_moments_μB": {"Mn": 4.21}, "net_spin_moment_μB_per_formula_unit": 4.13}, "without_it_on_the_same_k_points": {"sizes_of_spin_moments_μB": {"Mn": 4.2}, "net_spin_moment_μB_per_formula_unit": 4.0}, "list_of_orders": [{"order": "parallel spins", "energy_meV_per_magnetic_atom": 0}, {"order": "spins opposed in all of the Mn–Mn pairs at 7.13 Å", "energy_meV_per_magnetic_atom": 21}, {"order": "spins opposed in 1/4 of the Mn–Mn pairs at 7.13 Å", "energy_meV_per_magnetic_atom": 26}, {"order": "spins opposed in half of the Mn–Mn pairs at 7.13 Å", "energy_meV_per_magnetic_atom": 62}]}, "structure": {"cell": {"a": 8.232}, "sites": [["Ba", "8c", 0.25, 0.25, 0.25], ["Mn", "2a", 0, 0, 0], ["Ta", "6b", 0, 0.5, 0.5], ["O", "12d", 0.25, 0, 0.5], ["O", "12e", 0.2637, 0, 0]], "relaxed_in": "r²SCAN+U (U = 1.7 eV on Mn)", "starting_structure": "a calculated one from the Alexandria database"}, "ground_state": {"method": "r²SCAN+U", "program": "dft", "energy_above_hull_meV_per_atom": 42}, "notes_on_the_results": {"notes": ["By their coarse meshes of k-points, the list's energies can be several meV off.", "The polarisation is averaged over about 0.1 eV, and is negative since it favours the minority spin.", "The lowest calculated mixture of competing phases rests on the fitted energy of Mn, with which that metal's compounds are usually off by 0.1 eV for each of its atoms, and seldom by over 0.3. Alloys and other metal-rich compounds of Mn are left out in r²SCAN+U, and one of them might lower the mixture.", "This is the lowest state found from eight collinear starts. The list's distances and energies, per Mn, are from rougher runs with fewer k-points, on the structure relaxed from parallel spins. With the full k-points, and relaxed only where that promised a gain, the best other state lies 16.4 meV per Mn higher.", "The Mn ions lie on a symmetry axis and, by a rough count from the net moment, may have their d level partly filled. Uniform strains that split it led to no clearly lower state, but no run started from a Jahn–Teller distortion that alternates from ion to ion. So r²SCAN+U could have missed a gap that needs such a distortion, or an order of the orbitals or charges.", "The electrons with a U may settle in several states, and this is the lowest that a search found in this cell.", "The ground state's Fermi level lies about 0.5 eV above a gap of about 1.1 eV, with 1 electron between them for every 20 atoms. It is a half-metal, with its gap in the majority spin. The polarisation's average reaches an edge of that gap, so the polarisation isn't a half-metal's 100% in the other spin, and the crystal may only be near one.", "The crystal comes out as a metal with its U, which suits insulators: a U favours moments, and an order of charges or orbitals that would open a gap can be missed."]}}